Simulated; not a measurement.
{"formula": "C7H6ClN5Zn", "space_group": "Cc", "property": "band gap under pressure", "method": {"name": "r²SCAN+rVV10, from cells of slightly less and more volume with the shape and atoms relaxed, at 0 K", "program": "dft", "known_error": "In our tests of r²SCAN on nine mostly stiff crystals without moments, the gap's dE/d ln V was on average 1.0 eV from the measured one and its dE/dP 7 meV per GPa, though a soft crystal's error per GPa can be many times that."}, "notes": ["The remaining notes are on the crystal's structure and ground state.", "The gap in r²SCAN+rVV10 is typically 20 to 30% too narrow, by our tests."], "values": {"gap_slope_with_pressure_meV_per_GPa": -200, "gap_slope_with_log_volume_eV": 3.21, "least_direct_gap_slope_with_log_volume_eV": 3.21, "hydrostatic_bulk_modulus_GPa": 16.0}, "structure": {"cell": {"a": 7.047, "b": 15.741, "c": 8.455, "beta": 101.37}, "sites": [["Zn", "4a", 0.0004, 0.1394, 0.0019], ["C", "4a", 0.049, 0.4838, 0.6748], ["C", "4a", 0.0897, 0.4304, 0.1629], ["C", "4a", 0.1709, 0.4249, 0.6259], ["C", "4a", 0.2518, 0.4057, 0.1034], ["C", "4a", 0.2589, 0.2608, 0.2231], ["C", "4a", 0.3082, 0.3138, 0.0916], ["C", "4a", 0.3667, 0.4688, 0.056], ["N", "4a", 0.1327, 0.1652, 0.353], ["N", "4a", 0.1385, 0.1948, 0.2042], ["N", "4a", 0.2442, 0.2116, 0.4582], ["N", "4a", 0.326, 0.2722, 0.3805], ["N", "4a", 0.3265, 0.4485, 0.567], ["H", "4a", -0.0053, 0.3836, 0.2006], ["H", "4a", 0.1454, 0.3571, 0.6315], ["H", "4a", 0.2381, 0.2865, 0.9756], ["H", "4a", 0.4641, 0.3104, 0.0963], ["H", "4a", 0.4236, 0.0366, 0.2209], ["H", "4a", 0.4941, 0.4531, 0.0078], ["Cl", "4a", 0.2102, 0.0928, 0.8616]], "relaxed_in": "r²SCAN+rVV10", "starting_structure": "a measured one from the Crystallography Open Database"}, "ground_state": {"method": "r²SCAN+rVV10", "program": "dft", "energy_above_hull_meV_per_atom": 230, "band_gap_eV": 3.7, "magnetic_order": "none"}, "notes_on_the_results": {"notes": ["With 2% less and more volume (steps of 0.02 in ln V), and the shape and atoms relaxed, the pressure changes by +0.33 and −0.31 GPa, which is a bulk modulus of 16.0 GPa. Each 1% of volume changes a by 0.10%, b by 0.06% and c by 0.79%, and the angles too.", "The r²SCAN+rVV10 gap changes by −66 meV when squeezed and by +63 meV when stretched, so dE/d ln V is 3.21 eV and dE/dP is −200.5 meV per GPa.", "The gap stays direct, so the least direct gap has nearly the same slope."]}, "run_times": {"this_property": ["r²SCAN+rVV10 relaxation in a fixed cell, 9 runs (40 atoms, 96 k-points): from 36 s (4 steps) to 80 s (9 steps) on 16 vCPUs (AMD EPYC), summing to 8.4 min.", "r²SCAN+rVV10 single point with band energies, 3 runs (40 atoms, 24 k-points, bands at 50 k-points): 13 to 19 s each on 16 vCPUs (AMD EPYC), summing to 50 s.", "Together these used 2.5 vCPU-hours."]}}